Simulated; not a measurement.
{"formula": "ZrRhAuZn", "space_group": "I-4m2", "property": "Bader charges", "method": {"name": "r²SCAN, with Bader's analysis of the density", "program": "our DFT code", "known_error": "In our tests on over 100 crystals, our DFT code's and VASP's mean charges of an element differed by 0.01 e in the median, and by about 0.3 e at most, in perchlorates, where our DFT code's match a calculation with all the electrons."}, "notes": ["A Bader charge is not an oxidation state: in a salt it's usually smaller, and in an alloy it also counts how the atoms share the space.", "Our own script averages the atoms' charges, and gives any maximum of the density on a bond between two like atoms of a non-metal or metalloid to those atoms.", "Electrons between the atoms, as in an electride, count as an atom's unless the density has a maximum there.", "The values leave out spin–orbit coupling."], "values": {"mean_charges_e": {"Zr": 1.7, "Rh": -0.8, "Au": -1.04, "Zn": 0.14}, "mean_basin_volumes_Å3": {"Zr": 12.8, "Rh": 18.7, "Au": 20.7, "Zn": 13.1}}, "structure": {"cell": {"a": 4.075, "c": 7.856}, "sites": [["Zr", "2a", 0, 0, 0], ["Rh", "2c", 0, 0.5, 0.25], ["Au", "2d", 0, 0.5, 0.75], ["Zn", "2b", 0, 0, 0.5]], "relaxed_in": "r²SCAN", "starting_structure": "a calculated one from the Alexandria database"}, "ground_state": {"method": "r²SCAN", "program": "our DFT code", "energy_above_hull_meV_per_atom": 78, "magnetic_order": "none"}, "notes_on_the_results": {"notes": ["The remaining notes are on the crystal's structure and ground state.", "Spin–orbit coupling takes the ground state's density of states at the Fermi level from 0.19 to 0.12 per eV per atom."]}, "run_times": {"this_property": ["Our DFT code, r²SCAN single point with Bader charges (4 atoms, 3,456 k-points): 50 s on 4 vCPUs (Intel Xeon)."]}}